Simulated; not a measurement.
{"formula": "CoMn5(PO4)6", "space_group": "P1", "property": "effective masses", "method": {"name": "r²SCAN+U without spin–orbit coupling or phonons, as the bare bands' conductivity masses, averaged over each edge's carriers at 300 K", "program": "The DFT code and BoltzTraP2 26.3.1"}, "notes": ["A carrier's mass is the harmonic mean over directions.", "The distance to the next band is the least at one k-point, among the states within 0.1 eV of the edge.", "A density-of-states mass is that of one band with both spins which would hold as many carriers.", "The moments are held in their order, which a real crystal may have lost at 300 K. Another order, even of nearly the same energy, can halve or double a heavy mass.", "Values are capped at 50 mₑ. A heavier mass is only rough, and the interpolation's noise can make it far too light.", "These masses can depend strongly on the U, and with the same U two codes differed by a quarter in one of our tests. Real carriers in such a crystal may hop as small polarons, which are left out.", "Coordinates of k are in the reciprocal axes of the conventional cell.", "The remaining notes are on the crystal's structure and ground state.", "In our tests on oxides, the gap in r²SCAN with a U missed measured ones by 0.5 eV on average, and was about as often too wide as too narrow.", "r²SCAN+U can choose the wrong magnetic order, or give one to a crystal that really has none.", "With a U, an order of the d orbitals can distort a crystal far more than it really does."], "caution": "Some of these results are doubtful; see the notes after them.", "structure": {"cell": {"a": 8.387, "b": 8.428, "c": 8.469, "alpha": 60.33, "beta": 60.34, "gamma": 89.55}, "sites": [["Co", "1a", 0, 0, 0], ["Mn", "1a", 0.3645, 0.7888, 0.4191], ["Mn", "1a", 0.4286, 0.1397, 0.7182], ["Mn", "1a", 0.5051, 0.501, 0.9963], ["Mn", "1a", 0.8637, 0.2847, 0.4247], ["Mn", "1a", 0.9378, 0.6453, 0.7103], ["P", "1a", 0.1787, 0.3894, 0.9304], ["P", "1a", 0.183, 0.6796, 0.2106], ["P", "1a", 0.1913, 0.1093, 0.4922], ["P", "1a", 0.6824, 0.8912, 0.5054], ["P", "1a", 0.6845, 0.6009, 0.2115], ["P", "1a", 0.6872, 0.1909, 0.9108], ["O", "1a", 0.0009, 0.1432, 0.5254], ["O", "1a", 0.002, 0.5199, 0.3272], ["O", "1a", 0.151, 0.5514, 0.7639], ["O", "1a", 0.1673, 0.6898, 0.3945], ["O", "1a", 0.1777, 0.9157, 0.5127], ["O", "1a", 0.1959, 0.8746, 0.0343], ["O", "1a", 0.2013, 0.2266, 0.8945], ["O", "1a", 0.2076, 0.089, 0.673], ["O", "1a", 0.3664, 0.4573, 0.9012], ["O", "1a", 0.3709, 0.2708, 0.2724], ["O", "1a", 0.3711, 0.6452, 0.0862], ["O", "1a", 0.4966, 0.8429, 0.5268], ["O", "1a", 0.4997, 0.6303, 0.3479], ["O", "1a", 0.5055, 0.032, 0.1139], ["O", "1a", 0.6742, 0.0593, 0.5381], ["O", "1a", 0.6765, 0.4017, 0.383], ["O", "1a", 0.6815, 0.2196, 0.7171], ["O", "1a", 0.69, 0.5812, 0.0352], ["O", "1a", 0.6906, 0.7233, 0.6953], ["O", "1a", 0.6955, 0.387, 0.8873], ["O", "1a", 0.8656, 0.9403, 0.2957], ["O", "1a", 0.8681, 0.7601, 0.0798], ["O", "1a", 0.8742, 0.1603, 0.8882], ["O", "1a", 0.9982, 0.3156, 0.1583]], "relaxed_in": "r²SCAN+U (U = 2.3 eV on Co and 1.7 eV on Mn)", "starting_structure": "a calculated one from the Materials Project"}, "values": {"electron_mass_mₑ": 2.8, "electron_masses_by_direction_mₑ": {"along [1−10]": 1.6, "at 2° from [110]": 2.2, "at 2° from the normal to the ab plane": "over 50"}, "electron_density_of_states_mass_mₑ": 2.4, "effective_density_of_conduction_states_at_300_K_per_cm3": 9.3e+19, "conduction_bottom_at": "zone-boundary point k = (0, 0, 0.5)", "distance_to_the_next_conduction_band_of_its_spin_eV": 0.03, "distance_to_the_conduction_bottom_of_the_other_spin_eV": 0.35, "hole_mass_mₑ": 4.1, "hole_masses_by_direction_mₑ": {"at 16° from the normal to the ab plane": 2.1, "at 6° from [111]": 4.6, "at 6° from [1−10]": 30}, "hole_density_of_states_mass_mₑ": 4.3, "effective_density_of_valence_states_at_300_K_per_cm3": 2.2e+20, "valence_top_at": "zone-boundary point k = (0.5, 0, 0)", "distance_to_the_next_valence_band_of_its_spin_eV": 0.2, "distance_to_the_valence_top_of_the_other_spin_eV": 0.24}, "ground_state": {"method": "r²SCAN+U", "program": "dft", "energy_above_hull_meV_per_atom": 58, "magnetic_order": "ferrimagnetic", "kind_of_order_is_decided_in_this_method": false}, "notes_on_the_results": {"notes": ["Electrons, whose edge lies at the zone-boundary point k = (0, 0, 0.5): 1.64 mₑ along [1−10], 2.18 at 2° from [110] and 84 at 2° from the normal to the ab plane, with a harmonic mean of 2.78. Their density-of-states mass, that of one band with both spins which would hold as many carriers as all their valleys do, is 2.39 mₑ. At the edge's own wavevector, the next band of its spin lies 0.12 eV higher. Among the states within 0.1 eV of the edge, that vertical distance falls to about 0.03 eV. The other spin's edge lies about 0.35 eV higher.", "HSE06 puts the valence top at zone-boundary point k = (0, 0.5, 0), so the holes' masses may differ from these.", "The gap of these bands, 0.76 eV, is well under HSE06's, 2.03, but HSE06 can overstate the gaps of such compounds, so either may be the nearer.", "The remaining notes are on the crystal's structure and ground state.", "The crystal's relaxation began in space group R3 with 36 atoms in the primitive cell, and didn't keep that symmetry."], "on_the_method": {"known_error": "We have no test on magnets or on bands as narrow as its holes', whose masses depend strongly on the functional and the U, and whose real carriers often hop as small polarons."}}, "run_times": {"this_property": ["r²SCAN+U single point with band energies, 5 runs (36 atoms, 5×5×5 k-mesh, spin-polarised): from 2.5 min (bands at 63 k-points) to 7.0 min (bands at 320 k-points) on 16 vCPUs (AMD EPYC), summing to 24 min.", "BoltzTraP2, band interpolation and Boltzmann transport (36 atoms, 10 bands, 589 irreducible k-points): 7 s on 4 vCPUs (AMD EPYC).", "Together these used 6.4 vCPU-hours."]}}